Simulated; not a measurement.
{"formula": "Ca2AlNbO6", "space_group": "P2_1/c", "property": "dielectric response", "method": {"name": "r²SCAN perturbation theory, at 0 K", "program": "dft", "known_error": "In our tests against measurements, in r²SCAN, electronic permittivities under 5, in transition metals' compounds, were typically 10% off (4 crystals), and static ones from 20 to 40 were 16% off (20, mostly measured at room temperature)."}, "notes": ["The indices and the reflectance, at normal incidence, hold well below the gap and above the vibrations, and the polarisability is by Clausius and Mossotti's relation. A single permittivity is a mean over directions, and the single index and the reflectance follow from the mean electronic permittivity. The principal indices are listed lowest first, and the birefringence is their spread.", "Tensors have x along a and y in the plane of a and b, and a Born tensor is that of the atom at its site's listed position, with a row for each direction of the field. An element's sites are numbered in the structure's order.", "The listed frequencies are harmonic, at Γ and transverse, with each degenerate set given once. Stability away from Γ wasn't calculated.", "The remaining notes are on the crystal's structure and ground state.", "In a wide-gap oxide of Ti, V, Nb, Ta, Mo or W, the gap in r²SCAN is typically 0 to 15% below the measured edge of absorption, by our tests."], "structure": {"cell": {"a": 5.36, "b": 5.425, "c": 9.296, "beta": 125.08}, "sites": [["Ca", "4e", 0.2414, 0.0368, 0.749], ["Al", "2a", 0, 0, 0], ["Nb", "2d", 0.5, 0, 0.5], ["O", "4e", 0.1698, 0.2171, 0.4626], ["O", "4e", 0.2449, 0.7085, 0.462], ["O", "4e", 0.3171, 0.0164, 0.2449]], "relaxed_in": "r²SCAN", "starting_structure": "a calculated one from the Open Quantum Materials Database"}, "values": {"static_permittivity": 23.5, "electronic_permittivity": 4.24, "ionic_permittivity": 19.3, "refractive_index": 2.06, "principal_refractive_indices": [2.05, 2.058, 2.067], "birefringence": 0.016, "reflectance_below_the_gap": 0.12, "electronic_polarisability_Å3_per_formula_unit": 13.7, "static_permittivity_tensor": [[22.5, 0, 0.3], [0, 24.0, 0], [0.3, 0, 24.1]], "electronic_permittivity_tensor": [[4.25, 0, 0.03], [0, 4.23, 0], [0.03, 0, 4.23]], "born_charges_e": [{"site": "Ca", "mean": 2.46, "tensor": [[2.5, 0.11, 0.11], [0.13, 2.44, 0.04], [-0.09, 0.13, 2.43]]}, {"site": "Al", "mean": 3.95, "tensor": [[3.91, 0.29, -0.4], [-0.26, 3.99, 0.01], [0.37, 0.09, 3.96]]}, {"site": "Nb", "mean": 6.22, "tensor": [[6.26, 0.2, 0.24], [-0.01, 6.18, -0.1], [-0.07, -0.06, 6.23]]}, {"site": "O1", "mean": -2.51, "tensor": [[-3.06, 0.88, -0.17], [0.94, -2.57, 0.21], [-0.22, 0.09, -1.89]]}, {"site": "O2", "mean": -2.52, "tensor": [[-2.54, -0.93, -0.2], [-0.94, -3.14, -0.32], [-0.24, -0.22, -1.89]]}, {"site": "O3", "mean": -2.52, "tensor": [[-1.98, 0.01, 0.34], [0.1, -1.82, 0.09], [0.39, 0.14, -3.75]]}], "infrared_active_frequencies_cm-1": [125, 130, 157, 178, 193, 204, 209, 220, 224, 285, 286, 292, 297, 299, 312, 328, 332, 341, 347, 361, 393, 439, 441, 448, 490, 494, 527, 612, 618, 627, 630, 635, 648], "permittivity_that_each_adds": [0.03, 0.17, 0.21, 1.98, 1.07, 1.54, 0.2, 1.39, 1.22, 1.26, 0.62, 0.07, 1.3, 2.28, 1.95, 0.32, 0.24, 0.65, 0.57, 0.2, 0.11, 0.28, 0.33, 0.36, 0.03, 0.0, 0.0, 0.01, 0.27, 0.03, 0.31, 0.27, 0.0], "other_optical_frequencies_cm-1": [146, 162, 174, 184, 187, 206, 221, 249, 253, 284, 348, 353, 367, 378, 472, 477, 483, 507, 554, 558, 564, 763, 799, 831], "highest_polar_longitudinal_frequency_cm-1": 798}, "measured": ["Measured: static permittivity 30 (dielectric resonator).", "Measured: static permittivity 27 (ceramic, at 7.02 GHz)."], "ground_state": {"method": "r²SCAN", "program": "dft", "energy_above_hull_meV_per_atom": 0, "magnetic_order": "none"}, "notes_on_the_results": {"notes": ["Of the 19.3 that the ions add to the mean permittivity, 2.28 comes from the vibration at 299 cm⁻¹ (kinetic energy 48% O and 40% Nb), 1.98 from that at 178 cm⁻¹ (48% O and 39% Ca) and 1.95 from that at 312 cm⁻¹ (43% O and 39% Nb). The lowest vibration that adds 0.1 or more is at 130 cm⁻¹ (46% Ca and 46% Nb), and adds 0.17. The polar vibrations' mean frequency, weighted by what each adds and taken over inverse squares, is 248 cm⁻¹.", "The lowest optical vibration's kinetic energy is 47% Nb, 36% Ca and 15% O, and the highest one's 100% O.", "The structure's symmetry forbids piezoelectricity."]}, "run_times": {"this_property": ["r²SCAN DFPT Γ-point phonons, permittivity and Born charges with their ground state (20 atoms, 36 k-points, 144-point k-mesh for the field's response in a reduced basis): 3.3 min on 16 vCPUs (AMD EPYC)."]}}